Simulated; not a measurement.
{"formula": "Ga2SnGeS6", "space_group": "Fdd2", "property": "an insulator's quasiparticle gap, with spin–orbit coupling", "method": {"name": "G₀W₀ with spin–orbit coupling, starting from the crystal as relaxed in r²SCAN+rVV10", "program": "dft", "run_in": "G₀W₀ with spin–orbit coupling", "as_run": ["G₀W₀ from r²SCAN, by the DFT code, on the structure that r²SCAN+rVV10 relaxed in the DFT code, with the screening's full dependence on frequency and without phonons. Each band edge is then moved as spin–orbit coupling moves it in r²SCAN."], "by_quantity": ["band gap, least direct gap: G₀W₀ from r²SCAN, plus r²SCAN's shift by spin–orbit coupling"], "in_general": "One step of many-body perturbation theory corrects the band edges, usually r²SCAN's. With elements beyond Ni, each then moves as spin–orbit coupling moves it in r²SCAN. Excitons and phonons are left out. On 23 heavy-atom crystals it missed measured gaps by 0.2 eV on average and 0.9 at worst, mostly too wide. Beyond those, CsF's was 0.8 too narrow. Copper's filled d levels make gaps about 1 eV too narrow, probably partly because our basis is incomplete. The DFT code calculates the quasiparticle levels, and r²SCAN's with and without the coupling. Our own scripts extrapolate the first in plane waves and k-points, interpolate them onto the crystal's denser bands, and add the coupling's effect.", "caveats": ["No parameter was fitted to measurement, but r²SCAN is G₀W₀'s usual start here because it came nearest to measured gaps in tests, which may have included this crystal."]}, "notes": ["G₀W₀ from r²SCAN, by the DFT code, on the structure that r²SCAN+rVV10 relaxed in the DFT code, with the screening's full dependence on frequency and without phonons. Each band edge is then moved as spin–orbit coupling moves it in r²SCAN."], "values": {"band_gap_by_G₀W₀_plus_r²SCAN's_shift_by_spin–orbit_coupling_in_eV": 2.56, "least_direct_gap_by_G₀W₀_plus_r²SCAN's_shift_by_spin–orbit_coupling_in_eV": 2.56, "excess_of_the_least_direct_gap_over_the_band_gap_by_G₀W₀_plus_r²SCAN's_shift_by_spin–orbit_coupling_in_eV": 0}, "structure": {"cell": {"a": 7.167, "b": 45.27, "c": 11.646}, "sites": [["Ga", "16b", 0.0075, 0.1844, 0], ["Ga", "16b", 0.0268, 0.1336, 0.2306], ["Sn", "16b", 0.04, 0.3256, 0.0976], ["Ge", "8a", 0, 0, 0.3129], ["Ge", "8a", 0, 0, 0.8022], ["S", "16b", -0.0021, 0.0397, 0.2031], ["S", "16b", 0.0135, 0.3695, 0.924], ["S", "16b", -0.0049, 0.1441, 0.8933], ["S", "16b", 0.0074, 0.2544, 0.1773], ["S", "16b", 0.0172, 0.0392, 0.6861], ["S", "16b", 0.0923, 0.1809, 0.1857]], "relaxed_in": "r²SCAN+rVV10", "starting_structure": "a calculated one from the Materials Project"}, "notes_on_the_results": {"notes": ["Band gap in G₀W₀, with spin–orbit coupling: 2.56 eV, direct, at Γ. Other k-points, in another valley or along a flat band, lie so near an edge in energy that whether the gap is direct is too close to tell. Without the coupling the band gap is 2.56 eV. The steps and the error that follow are of that gap.", "In r²SCAN without rVV10, G₀W₀'s two edge states lie 1.53 eV apart. With bare exact exchange in place of r²SCAN's exchange and correlation they would lie 8.4 eV apart, so screening takes back 5.9 eV. The quasiparticles' weights Z are 0.76 at the top and 0.79 at the bottom.", "Convergence: 9 k-points, with the screening and the empty bands cut off at 100 eV, give an unconverged 2.53 eV. Extrapolating the mesh, from 3 and 9 points, changes that by 0.00 eV. Extrapolating the basis, by runs with harder PAW files and cutoffs of up to 260 eV on a coarser mesh, and by a remainder that is fitted to higher cutoffs in small cells, changes it by +0.03 eV. The numerical error is about ±0.05 eV, mostly from the basis."], "on_the_method": {"caveats": ["The numerical error is about ±0.05 eV, mostly from the basis."], "uncertainty_of_the_calculation": {"band gap": "0.05 eV"}}}, "run_times": {"this_calculation": ["G₀W₀@r²SCAN quasiparticle energies with their ground state, 3 runs (40 atoms): from 57 s (2 k-points, 2,325 bands, 100 eV screening cutoff) to 4.9 min (2 k-points, 2,536 bands, 105 eV screening cutoff) on 16 vCPUs, summing to 7.2 min.", "G₀W₀@r²SCAN quasiparticle energies with their ground state, 3 runs (40 atoms): from 3.5 min (9 k-points, 2,325 bands, 100 eV screening cutoff) to 17 min (2 k-points, 9,220 bands, 260 eV screening cutoff) on 60 vCPUs (AMD EPYC), summing to 25 min.", "r²SCAN+rVV10 single point with band energies, 2 runs (40 atoms, 15 k-points): 14 s (bands at 1 k-point) and 23 s (bands at 3 k-points) on 16 vCPUs (Intel Xeon).", "r²SCAN single point (40 atoms, 15 k-points): 49 s on 4 vCPUs (Intel Xeon).", "r²SCAN single point (40 atoms, 45 k-points): 22 s on 16 vCPUs (AMD EPYC).", "r²SCAN single point with band energies, 3 runs (40 atoms, 15 k-points): from 16 s (bands at 7 k-points) to 32 s (bands at 36 k-points) on 16 vCPUs, summing to 79 s.", "r²SCAN single point with band energies (40 atoms, 15 k-points, bands at 1 k-point): 26 s on 4 vCPUs (AMD EPYC).", "r²SCAN+SOC single point with band energies (40 atoms, 15 k-points, with a search for the band edges over many further k-points): 2.2 min on 16 vCPUs (Intel Xeon).", "Together these used 28 vCPU-hours."]}}